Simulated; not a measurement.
{"material": "HfO2 with In on 12.5% of the cation sites and compensating vacancies on 3.12% of the O sites, stress-free", "wanted": "its permittivity, stiffness and piezoelectric constants", "series": ["HfO2 with 4 X on cation sites and 2 anion vacancies, in a cell of 32 formula units, stress-free: the element X changes", "HfO2 with 2n In on cation sites and n anion vacancies, in a cell of 32 formula units, stress-free: the number n changes", "Fluorite oxides with 4 In on cation sites and 2 anion vacancies, in a cell of 32 formula units, stress-free: the host changes"], "method": "Plane-wave PAW DFT in our DFT code, at 0 K, in a neutral periodic cell of 32 formula units, Hf28In4O62, with a smooth cutoff centred at 570 eV (510 in HSE06). Structures were searched with the learned potential PET-MAD, and relaxed on the forces of r²SCAN+rVV10. The cations are in one fixed quasi-random arrangement. Vacancies and guest anions are on the lowest sites that a search of each stress-free phase found. The search for the tetragonal phase leans against forms in which Hf and Zr lose their eighth bond, so such a form can lie lower. The cell's edges are relaxed and its angles held, but for the monoclinic one. Values in r²SCAN, PBEsol, LDA and HSE06 are each relaxed again in that functional, on its own lattice. Gaps are between the last filled and the first empty level on four k-points that include Γ, after a search for lower electronic states. Optical permittivities and Born charges are by perturbation theory, on k-points that our DFT code refines. The ions' harmonic response, the stiffness and the Berry phases are by finite differences on the k-point (¼, ¼, ¼), and in HSE06 on those four points.", "definitions": "Permittivities are relative and at fixed strain, stiffnesses are at fixed field, and piezoelectric constants are the proper ones. All are those of one domain, with no part from moving walls, hopping defects or a change of phase. Axes 1, 2 and 3 are x, y and z, which lie along or near each cell's a, b and c. In the polar phase a is the long axis, and c points along the polarisation as counted from the fluorite structure. The tetragonal phase has a cell like the fluorite's, and its fourfold axis is that of its largest shift, which is usually a. d33f is along c, with the plane across it clamped. A mean is a third of the trace. The effective polar frequency is that at which one vibration with all the Born charges' strength would give the ions' part of the permittivity. The shifts are means along axis 3, for a field or a strain along it, and linearity is tested only there. Coordinations are Hoppe's effective ones.", "known_errors": ["Mean errors of r²SCAN+rVV10 against measurements at room temperature, with marks that were set beforehand: monoclinic and polar fluorites' static permittivity, 17% on 4 values (mark 25%); bulk yttria-stabilised zirconia's static permittivity, 21% on 4 values (mark 20%) and 44% on 1 change with doping, which misses; doped tetragonal and cubic films' static permittivity, 41% on 6 values (mark 25%), which misses; yttria-stabilised zirconia's optical permittivity, 9% on 1 value (mark 10%).", "For HfO2 and its alloys alone, the sizes were off by these amounts: static permittivity −31 to +145% (8 values).", "For ZrO2 and its alloys alone, the sizes were off by these amounts: static permittivity −11 to +27% (6 values); optical permittivity +9% (1 value).", "Laboratories differ by up to about half on these permittivities. Stiffnesses, piezoelectric constants, strained films and uncompensated vacancies weren't checked against measurements.", "Against denser k-meshes, in one or two doped cells, the semilocal permittivities, stiffnesses and e33 moved by 0.2% at most, and the shears' e by under 2%, but the one k-point splits tetragonal HfO2's two equal principal values by up to 6%.", "In 16 polar cells VASP, along our DFT code's patterns of shifts, differed on average by 2.9% in the ions' part of ε33, 3.7% in e33 and 0.6% in C33.", "In 3 doped hafnias, the standard deviation between two or three quasi-random arrangements was 0 to 2% in the monoclinic phase's mean static permittivity, 1 to 5% in the polar one's, 18 to 39% in the tetragonal one's and 7 to 43% in e33.", "In 5 doped zirconias, the standard deviation between two or three quasi-random arrangements was 0 to 1% in the monoclinic phase's mean static permittivity, 1 to 10% in the polar one's, 2 to 7% in the tetragonal one's and 3 to 32% in e33."], "doubts": ["Some of these results are doubtful; see the notes after them."], "phases": {"polar orthorhombic (Pca2₁)": {"mean_static_permittivity": {"r²SCAN+rVV10": 20.7, "r²SCAN": 21.5, "PBEsol": 22.1, "LDA": 20.9, "HSE06": 21.1}, "static_permittivity_11_22_33": {"r²SCAN+rVV10": [18.5, 20.8, 22.8], "r²SCAN": [19.0, 21.7, 23.8], "PBEsol": [19.8, 22.6, 23.8], "LDA": [18.8, 21.4, 22.4], "HSE06": [18.5, 21.1, 23.7]}, "mean_optical_permittivity": {"r²SCAN+rVV10": 4.65, "r²SCAN": 4.62, "PBEsol": 5.06, "LDA": 5.08, "HSE06": 4.34}, "e33_C_per_m2": {"r²SCAN+rVV10": -1.19, "r²SCAN": -1.14, "PBEsol": -1.14, "LDA": -1.22, "HSE06": -1.15}, "e31_C_per_m2": {"r²SCAN+rVV10": -1.35, "r²SCAN": -1.65, "PBEsol": -1.36, "LDA": -1.07, "HSE06": -1.7}, "e32_C_per_m2": {"r²SCAN+rVV10": -1.12, "r²SCAN": -1.15, "PBEsol": -1.09, "LDA": -1.06, "HSE06": -1.14}, "e15_C_per_m2": {"r²SCAN+rVV10": -0.12, "r²SCAN": -0.19, "PBEsol": -0.13, "LDA": -0.06, "HSE06": -0.21}, "e24_C_per_m2": {"r²SCAN+rVV10": 0.58, "r²SCAN": 0.57, "PBEsol": 0.6, "LDA": 0.63, "HSE06": 0.51}, "d33_pm_per_V": {"r²SCAN+rVV10": -1.9, "r²SCAN": -1.6, "PBEsol": -1.9, "LDA": -2.3, "HSE06": -1.6}, "d31_pm_per_V": {"r²SCAN+rVV10": -2.6, "r²SCAN": -4.0, "PBEsol": -2.9, "LDA": -1.6, "HSE06": -4.4}, "d32_pm_per_V": {"r²SCAN+rVV10": -1.3, "r²SCAN": -1.1, "PBEsol": -1.2, "LDA": -1.3, "HSE06": -1.0}, "d15_pm_per_V": {"r²SCAN+rVV10": -1.6, "r²SCAN": -2.6, "PBEsol": -1.8, "LDA": -0.7, "HSE06": -3.1}, "d24_pm_per_V": {"r²SCAN+rVV10": 7.0, "r²SCAN": 7.0, "PBEsol": 7.8, "LDA": 7.8, "HSE06": 6.3}, "d33f_pm_per_V": {"r²SCAN+rVV10": -3.12, "r²SCAN": -3.01, "PBEsol": -3.18, "LDA": -3.25, "HSE06": -3.03}, "C11_C22_C33_GPa": {"r²SCAN+rVV10": [359, 388, 381], "r²SCAN": [337, 383, 379], "PBEsol": [338, 366, 361], "LDA": [373, 387, 378], "HSE06": [328, 387, 382]}, "C23_C13_C12_GPa": {"r²SCAN+rVV10": [133, 110, 147], "r²SCAN": [130, 101, 136], "PBEsol": [129, 107, 141], "LDA": [139, 123, 159], "HSE06": [129, 95, 131]}, "C44_C55_C66_GPa": {"r²SCAN+rVV10": [83, 76, 113], "r²SCAN": [82, 71, 108], "PBEsol": [77, 71, 105], "LDA": [81, 78, 114], "HSE06": [84, 68, 106]}, "Hill_bulk_and_shear_moduli_GPa": {"r²SCAN+rVV10": [212, 101], "r²SCAN": [203, 99], "PBEsol": [202, 95], "LDA": [220, 100], "HSE06": [200, 98]}, "gap_eV": {"r²SCAN+rVV10": 3.87, "r²SCAN": 3.91, "PBEsol": 3.31, "LDA": 3.35, "HSE06": 5.0}, "lattice_constants_A": {"r²SCAN+rVV10": [5.229, 5.042, 5.072], "r²SCAN": [5.247, 5.053, 5.088], "PBEsol": [5.231, 5.042, 5.073], "LDA": [5.182, 5.001, 5.027], "HSE06": [5.248, 5.056, 5.089]}, "what_explains_them_in_r²SCAN+rVV10": {"volume_per_cation_site_A3": 33.43, "density_g_per_cm3": 10.01, "by_element": {"In": {"coordination": 6.0, "bond_A": 2.169, "bader_charge_e": 2.0, "mean_born_charge_e": 3.55, "shift_against_O_pm_per_MV_per_cm": 0.87, "shift_against_O_pm_per_percent_of_strain": -1.13}, "Hf": {"coordination": 6.6, "bond_A": 2.126, "bader_charge_e": 2.72, "mean_born_charge_e": 5.13, "shift_against_O_pm_per_MV_per_cm": 0.76, "shift_against_O_pm_per_percent_of_strain": -0.86}, "O": {"coordination": 3.4, "bond_A": 2.13, "bader_charge_e": -1.36, "mean_born_charge_e": -2.55}}, "largest_shear_stress_that_the_held_shape_leaves_GPa": 0.9, "anions'_mean_polar_shift_A": 0.247, "vacancies'_and_guest_anions'_sites": [{"what": "anion vacancy", "bonded_sites": ["Hf", "Hf", "In"], "nearest_dopant_A": 2.1, "nearest_vacancy_A": 3.0}, {"what": "anion vacancy", "bonded_sites": ["Hf", "Hf", "In"], "nearest_dopant_A": 2.1, "nearest_vacancy_A": 3.0}], "effective_polar_frequency_per_cm": 301, "ions'_part_of_the_permittivity_33": {"linear": 18.2, "between fields of ±1 MV/cm": 18.2}, "with_the_ions_clamped": {"e33_C_per_m2": 0.5, "C33_GPa": 435}, "ions'_part_of_e33_C_per_m2": {"linear": -1.69, "between strains of ±0.5%": -1.69}}}, "tetragonal (P4₂/nmc)": {"mean_static_permittivity": {"r²SCAN+rVV10": 36.6, "r²SCAN": 31.4, "PBEsol": 33.8, "LDA": 29.3, "HSE06": 29.7}, "static_permittivity's_principal_values": {"r²SCAN+rVV10": [22.0, 33.3, 54.5], "r²SCAN": [22.5, 29.6, 42.1], "PBEsol": [23.4, 35.7, 42.3], "LDA": [22.2, 32.1, 33.5], "HSE06": [21.9, 28.3, 38.8]}, "mean_optical_permittivity": {"r²SCAN+rVV10": 4.7, "r²SCAN": 4.67, "PBEsol": 5.12, "LDA": 5.14, "HSE06": 4.38}, "gap_eV": {"r²SCAN+rVV10": 4.07, "r²SCAN": 4.13, "PBEsol": 3.41, "LDA": 3.49, "HSE06": 5.22}, "lattice_constants_A": {"r²SCAN+rVV10": [5.127, 5.081, 5.074], "r²SCAN": [5.148, 5.095, 5.091], "PBEsol": [5.128, 5.081, 5.074], "LDA": [5.078, 5.038, 5.031], "HSE06": [5.144, 5.095, 5.091]}, "share_of_Hf_and_Zr_with_eight_bonds_of_those_that_vacancies_allow": {"r²SCAN+rVV10": 0.48, "r²SCAN": 0.38, "PBEsol": 0.48, "LDA": 0.52, "HSE06": 0.38}, "no_value": {"r²SCAN+rVV10": "It's unstable against some strain, so nothing that rests on its stiffness is given."}, "what_explains_them_in_r²SCAN+rVV10": {"volume_per_cation_site_A3": 33.05, "density_g_per_cm3": 10.125, "by_element": {"In": {"coordination": 6.3, "bond_A": 2.195, "bader_charge_e": 2.01, "mean_born_charge_e": 3.59, "shift_against_O_pm_per_MV_per_cm": 2.19}, "Hf": {"coordination": 6.7, "bond_A": 2.136, "bader_charge_e": 2.73, "mean_born_charge_e": 5.19, "shift_against_O_pm_per_MV_per_cm": 1.23}, "O": {"coordination": 3.5, "bond_A": 2.143, "bader_charge_e": -1.36, "mean_born_charge_e": -2.58}}, "largest_shear_stress_that_the_held_shape_leaves_GPa": 1.1, "anions'_mean_tetragonal_shift_along_a_b_c_A": [0.2, 0.05, 0.01], "vacancies'_and_guest_anions'_sites": [{"what": "anion vacancy", "bonded_sites": ["Hf", "Hf", "Hf", "Hf"], "nearest_dopant_A": 4.0, "nearest_vacancy_A": 5.2}, {"what": "anion vacancy", "bonded_sites": ["Hf", "Hf", "Hf", "In"], "nearest_dopant_A": 2.1, "nearest_vacancy_A": 5.2}], "effective_polar_frequency_per_cm": 215, "ions'_part_of_the_permittivity_33": {"linear": 30.0, "between fields of ±1 MV/cm": 34.1}}}, "monoclinic (P2₁/c)": {"mean_static_permittivity": {"r²SCAN+rVV10": 16.6, "r²SCAN": 17.0, "PBEsol": 17.6, "LDA": 16.8, "HSE06": 16.4}, "static_permittivity's_principal_values": {"r²SCAN+rVV10": [14.3, 16.9, 18.7], "r²SCAN": [14.6, 17.3, 19.1], "PBEsol": [15.1, 17.9, 19.8], "LDA": [14.5, 17.0, 18.9], "HSE06": [14.2, 16.7, 18.3]}, "mean_optical_permittivity": {"r²SCAN+rVV10": 4.48, "r²SCAN": 4.46, "PBEsol": 4.86, "LDA": 4.88, "HSE06": 4.18}, "Hill_bulk_and_shear_moduli_GPa": {"r²SCAN+rVV10": [203, 93]}, "gap_eV": {"r²SCAN+rVV10": 4.03, "r²SCAN": 4.08, "PBEsol": 3.52, "LDA": 3.53, "HSE06": 5.21}, "lattice_constants_A": {"r²SCAN+rVV10": [5.294, 5.128, 5.165], "r²SCAN": [5.315, 5.146, 5.172], "PBEsol": [5.298, 5.132, 5.166], "LDA": [5.247, 5.085, 5.127], "HSE06": [5.318, 5.155, 5.167]}, "what_explains_them_in_r²SCAN+rVV10": {"angles_deg": [90.0, 90.0, 99.1], "volume_per_cation_site_A3": 34.61, "density_g_per_cm3": 9.669, "by_element": {"In": {"coordination": 6.0, "bond_A": 2.167, "bader_charge_e": 2.0, "mean_born_charge_e": 3.52, "shift_against_O_pm_per_MV_per_cm": 0.51}, "Hf": {"coordination": 6.6, "bond_A": 2.12, "bader_charge_e": 2.72, "mean_born_charge_e": 5.07, "shift_against_O_pm_per_MV_per_cm": 0.49}, "O": {"coordination": 3.4, "bond_A": 2.126, "bader_charge_e": -1.36, "mean_born_charge_e": -2.52}}, "largest_shear_stress_that_the_held_shape_leaves_GPa": 0.9, "vacancies'_and_guest_anions'_sites": [{"what": "anion vacancy", "bonded_sites": ["Hf", "Hf", "In"], "nearest_dopant_A": 2.1, "nearest_vacancy_A": 8.5}, {"what": "anion vacancy", "bonded_sites": ["Hf", "Hf", "In"], "nearest_dopant_A": 2.1, "nearest_vacancy_A": 8.5}], "effective_polar_frequency_per_cm": 340, "ions'_part_of_the_permittivity_33": {"linear": 12.3, "between fields of ±1 MV/cm": 12.3}}}}, "changes": {"from": "HfO2, stress-free", "the polar phase's mean static permittivity": {"r²SCAN+rVV10": -0.2, "r²SCAN": -0.1, "PBEsol": -0.2, "LDA": -0.2, "HSE06": 0.3, "methods_agree_on_the_sign": "too close to tell"}, "the polar phase's e33, in C/m²": {"r²SCAN+rVV10": 0.21, "r²SCAN": 0.13, "PBEsol": 0.2, "LDA": 0.25, "HSE06": 0.15, "methods_agree_on_the_sign": "yes"}, "the polar phase's d33 with its plane clamped, in pm/V": {"r²SCAN+rVV10": 0.3, "r²SCAN": 0.09, "PBEsol": 0.24, "LDA": 0.39, "HSE06": 0.08, "methods_agree_on_the_sign": "yes"}, "the tetragonal phase's mean static permittivity": {"r²SCAN+rVV10": -43.0, "r²SCAN": -90.7, "PBEsol": -51.6, "LDA": -26.9, "HSE06": -51.6, "methods_agree_on_the_sign": "yes"}, "the monoclinic phase's mean static permittivity": {"r²SCAN+rVV10": -0.7, "r²SCAN": -0.6, "PBEsol": -0.6, "LDA": -0.7, "HSE06": -0.6, "methods_agree_on_the_sign": "yes"}}, "r²SCAN+rVV10_structure_of_the_polar_phase": {"cell_A": [[10.458, 0.0, 0.0], [0.0, 10.083, 0.0], [0.0, 0.0, 10.145]], "fractional_positions": {"In": "0.9970 0.9902 0.9892; 0.7722 0.4993 0.7468; 0.4846 0.4899 0.4949; 0.5098 0.2639 0.2526", "Hf": "0.9817 0.9908 0.5003; 0.0164 0.7576 0.7493; 0.0185 0.7622 0.2489; 0.9831 0.4924 0.0024; 0.9879 0.4935 0.4988; 0.0172 0.2586 0.7537; 0.0152 0.2582 0.2537; 0.7622 0.9898 0.7529; 0.7612 0.9804 0.2465; 0.7322 0.7532 0.9938; 0.7353 0.7577 0.4989; 0.7675 0.4909 0.2561; 0.7301 0.2785 0.0024; 0.7429 0.2703 0.5200; 0.4803 0.9759 0.9884; 0.4850 0.9923 0.5035; 0.5161 0.7488 0.7425; 0.5158 0.7564 0.2474; 0.4783 0.4935 0.0038; 0.5107 0.2590 0.7521; 0.2646 0.9903 0.7470; 0.2718 0.9918 0.2503; 0.2323 0.7550 0.9992; 0.2347 0.7586 0.5006; 0.2667 0.4905 0.7492; 0.2635 0.4913 0.2517; 0.2312 0.2595 0.0027; 0.2342 0.2596 0.5019", "O": "0.8641 0.8544 0.8718; 0.8824 0.8562 0.6245; 0.8717 0.8507 0.3741; 0.8779 0.8764 0.1237; 0.9389 0.5936 0.8265; 0.8193 0.5888 0.5545; 0.9374 0.5881 0.3139; 0.8149 0.5905 0.0732; 0.8685 0.3536 0.8811; 0.8907 0.3563 0.6271; 0.8689 0.3536 0.3796; 0.8799 0.3553 0.1298; 0.9232 0.0956 0.8193; 0.8148 0.0911 0.5731; 0.9107 0.0969 0.3196; 0.6135 0.8867 0.8672; 0.6334 0.8937 0.6220; 0.6232 0.9025 0.3716; 0.6311 0.8942 0.1151; 0.6794 0.6598 0.8226; 0.5707 0.6616 0.5671; 0.6833 0.6627 0.3167; 0.5618 0.6638 0.0661; 0.6037 0.3811 0.8884; 0.6387 0.3854 0.6429; 0.6294 0.3752 0.3815; 0.6262 0.4055 0.1281; 0.6717 0.1415 0.8616; 0.5743 0.1570 0.5742; 0.6841 0.1479 0.1569; 0.3678 0.8534 0.8755; 0.3821 0.8564 0.6255; 0.3699 0.8545 0.3746; 0.3837 0.8530 0.1225; 0.4332 0.5860 0.8212; 0.3151 0.5940 0.5744; 0.4336 0.5887 0.3047; 0.3090 0.5863 0.0679; 0.3613 0.3527 0.8760; 0.3805 0.3487 0.6291; 0.3593 0.3589 0.3773; 0.3777 0.3541 0.1235; 0.4307 0.0866 0.8188; 0.3178 0.0896 0.5689; 0.4427 0.0859 0.3226; 0.3353 0.0961 0.0715; 0.1231 0.8895 0.8689; 0.1320 0.8960 0.6216; 0.1168 0.8998 0.3731; 0.1423 0.8919 0.1266; 0.1845 0.6589 0.8193; 0.0666 0.6617 0.5702; 0.1819 0.6621 0.3215; 0.0618 0.6655 0.0688; 0.1163 0.3936 0.8775; 0.1338 0.3942 0.6257; 0.1163 0.3935 0.3755; 0.1291 0.3956 0.1270; 0.1801 0.1550 0.8251; 0.0659 0.1585 0.5706; 0.1816 0.1577 0.3191; 0.0609 0.1629 0.0746"}}, "notes_on_the_results": {"doubts": ["In every method the tetragonal cell has distorted with the cell's own period, and only 38 to 52% of the Hf and Zr that could have eight bonds keep them. That can halve its permittivity.", "In r²SCAN+rVV10 the tetragonal cell would deform if it were wholly free, so its permittivity is only that of a held cell. The other methods weren't tested for that."]}, "run_times": ["one phase's search with PET-MAD, and its r²SCAN+rVV10 relaxations in our DFT code, 6 runs (94 atoms): 933 to 4,599 s each on 8 vCPUs (AMD EPYC).", "r²SCAN+rVV10 relaxations and responses to fields and strains, for 3 phases, in our DFT code (94 atoms): 268 s on one H200.", "the phases relaxed again in r²SCAN, in our DFT code, with steps from PET-MAD (94 atoms): 219 s on 8 vCPUs (AMD EPYC).", "r²SCAN relaxations and responses to fields and strains, for 3 phases, in our DFT code (94 atoms): 115 s on one H200.", "the phases relaxed again in PBEsol, in our DFT code, with steps from PET-MAD (94 atoms): 167 s on 8 vCPUs (AMD EPYC).", "PBEsol relaxations and responses to fields and strains, for 3 phases, in our DFT code (94 atoms): 98 s on one H200.", "the phases relaxed again in LDA, in our DFT code, with steps from PET-MAD (94 atoms): 196 s on 8 vCPUs (AMD EPYC).", "LDA relaxations and responses to fields and strains, for 3 phases, in our DFT code (94 atoms): 102 s on one H200.", "HSE06 relaxations and responses to fields and strains, for 3 phases, in our DFT code (94 atoms): 497 s on one H200."]}